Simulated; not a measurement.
{"formula": "LaAuTeS", "space_group": "R-3m", "property": "Seebeck coefficient against doping and temperature", "of": {"carriers": "electrons"}, "method": {"name": "Boltzmann equation at a constant relaxation time, on r²SCAN's bands with spin–orbit coupling and without rVV10", "program": "The DFT code and BoltzTraP2 26.3.1", "known_error": "In our tests on six undoped semimetals at 300 K, it had the wrong sign in four, and missed the measured coefficients by 9 to 177 μV/K. In later tests with the DFT code on ScAs and WSi₂, whose bands overlap by over 1 eV, it had the right signs, and missed their small coefficients by up to 7 μV/K. In our tests on 18 doped crystals with gaps under 1 eV in r²SCAN, it missed 76 measured coefficients by 24 μV/K in the median, and nine in ten by under 100."}, "notes": ["BoltzTraP2 interpolated the bands from 150 k-points that symmetry leaves distinct, and misses further points near the edges by about 1 meV.", "The undoped values hang on the gap, and the coefficient above all on the assumption that electrons and holes have the same relaxation time.", "Each mass is that of one parabolic band with as many electrons and the same conductivity or Seebeck coefficient. Those are of the electrons alone, and count the undoped crystal's own among them.", "While one sign of carrier conducts, the coefficient depends on how the relaxation time changes with energy, and not on its length. The second set of values has scattering in proportion to the density of states, which in doped crystals missed measurements by more, nearly always falling short, and sometimes had the wrong sign.", "Doping only moves the Fermi level in the static crystal's bands, which is crude at 10²¹ per cm³. Phonon drag and polarons are left out, and whether the crystal can be so doped or so heated isn't calculated."], "caution": "Some of these results are doubtful; see the notes after them.", "values": {"net_doping_per_cm3": [1e+18, 1e+19, 1e+20, 1e+21], "seebeck_coefficient_microvolt_per_K": {"300 K": [-41, -90, -22, null], "600 K": [-44, -66, -45, null], "900 K": [-34, -48, -65, null]}, "seebeck_coefficient_with_scattering_by_density_of_states_microvolt_per_K": {"300 K": [-101, -92, 1, null], "600 K": [-102, -97, -8, null], "900 K": [-87, -83, -21, null]}, "seebeck_coefficient_by_axis_microvolt_per_K": {"a": {"300 K": [-42, -92, -21, null], "600 K": [-45, -66, -44, null], "900 K": [-34, -47, -63, null]}, "c": {"300 K": [-12, -22, -47, null], "600 K": [-30, -48, -88, null], "900 K": [-59, -76, -116, null]}}, "conductivity_over_relaxation_time_1e18_per_ohm_m_s": {"300 K": [2.2, 3.0, 16, null], "600 K": [4.9, 5.4, 16, null], "900 K": [7.4, 7.8, 15, null]}, "conductivity_over_relaxation_time_by_axis_1e18_per_ohm_m_s": {"a": {"300 K": [3.2, 4.4, 24, null], "600 K": [7.1, 7.9, 23, null], "900 K": [11, 11, 22, null]}, "c": {"300 K": [0.23, 0.25, 1.1, null], "600 K": [0.3, 0.32, 1.2, null], "900 K": [0.45, 0.48, 1.2, null]}}, "undoped_seebeck_coefficient_microvolt_per_K": {"300 K": -32, "600 K": -42, "900 K": -33}, "undoped_seebeck_coefficient_with_scattering_by_density_of_states_microvolt_per_K": {"300 K": -101, "600 K": -102, "900 K": -87}, "undoped_seebeck_coefficient_by_axis_microvolt_per_K": {"a": {"300 K": -33, "600 K": -42, "900 K": -32}, "c": {"300 K": -9, "600 K": -28, "900 K": -57}}, "undoped_conductivity_over_relaxation_time_1e18_per_ohm_m_s": {"300 K": 2.1, "600 K": 4.8, "900 K": 7.4}, "undoped_conductivity_over_relaxation_time_by_axis_1e18_per_ohm_m_s": {"a": {"300 K": 3.1, "600 K": 7.1, "900 K": 11}, "c": {"300 K": 0.22, "600 K": 0.3, "900 K": 0.45}}, "undoped_carriers_of_each_sign_per_cm3": {"300 K": 6.3e+18, "600 K": 1.6e+19, "900 K": 2.8e+19}, "fermi_level_above_the_conduction_band_bottom_eV": {"300 K": [0.03, 0.06, 0.3, null], "600 K": [0.05, 0.07, 0.29, null], "900 K": [0.08, 0.09, 0.28, null]}, "conductivity_mass_in_electron_masses": {"300 K": [0.12, 0.12, 0.17, null], "600 K": [0.13, 0.13, 0.18, null], "900 K": [0.15, 0.15, 0.19, null]}, "seebeck_mass_in_electron_masses": {"300 K": [0.25, 0.26, 0.15, null], "600 K": [0.22, 0.22, 0.17, null], "900 K": [0.2, 0.2, 0.18, null]}, "highest_power_factor_over_relaxation_time_1e10_W_per_m_K2_s": {"300 K": 3.5, "600 K": 5.0, "900 K": 6.4}, "doping_at_that_power_factor_per_cm3": {"300 K": 2e+19, "600 K": 4e+19, "900 K": 8e+19}, "seebeck_coefficient_at_that_power_factor_microvolt_per_K": {"300 K": -86, "600 K": -76, "900 K": -69}, "gap_of_these_bands_eV": 0.0}, "structure": {"cell": {"a": 4.662, "c": 36.004}, "sites": [["La", "6c", 0, 0, 0.1138], ["Au", "6c", 0, 0, 0.28], ["Te", "6c", 0, 0, 0.3818], ["S", "6c", 0, 0, 0.1949]], "relaxed_in": "r²SCAN+rVV10", "starting_structure": "a calculated one from the Alexandria database"}, "ground_state": {"method": "r²SCAN+rVV10", "program": "dft", "energy_above_hull_meV_per_atom": 99, "magnetic_order": "none"}, "notes_on_the_results": {"notes": ["The undoped crystal's own electrons and holes change the coefficient by 10 μV/K or more up to 10¹⁹ per cm³ at 300 K, up to 10¹⁹ at 600 K and up to 10¹⁹ at 900 K, and the second set's often at heavier doping and lower temperature too. Those values hang on the gap, and on giving electrons and holes the same relaxation time. r²SCAN can close a real gap.", "The bands have next to no gap or overlap, against an overlap of 0.11 eV without spin–orbit coupling. A narrow gap or an overlap can change much with the method, and these results with it. r²SCAN puts empty f bands too low and filled ones too high, so these results would be unreliable if the narrow f bands of La lay near a band edge, which this calculation doesn't tell.", "Within 0.3 eV of their bottom, the conduction bands have minima at a point near k = (0.01, 0.01, 1.41) (one valley), at Γ (one valley, 0.04 eV higher) and at Γ (one valley, 0.11 eV higher). Here k is in the reciprocal axes of the conventional cell. Valleys with a barrier of under 15 meV between them count as one.", "If the real crystal has a gap, even HSE06 may leave it too narrow or closed, since the structure was relaxed without one, which can move the bonds that set it.", "A null Seebeck coefficient at one doping is where the Fermi level would lie over 0.5 eV beyond the gap, which wasn't calculated.", "The values without an axis are for grains of all orientations side by side. It can conduct under 5% as well along c as it does at best, so the coefficient there is of little use, and a few carriers of the other sign can set it.", "The highest power factor is sought among the dopings of 10¹⁷ to 10²¹ per cm³ that give the coefficient the carriers' own sign, and leave the Fermi level within 0.5 eV of the gap. At 300, 600 and 900 K its coefficient is under 100 μV/K in size, so the carriers' own conduction of heat would leave a poor thermoelectric.", "The remaining notes are on the crystal's structure and ground state.", "The ground state's bands, in r²SCAN+rVV10, touch or overlap only slightly, and that functional can close a real gap."]}, "run_times": {"this_property": ["r²SCAN single point, 2 runs (8 atoms): 10 s (49 k-points) and 25 s (432 k-points) on 4 vCPUs (Intel Xeon).", "r²SCAN single point with band energies, 2 runs (8 atoms, 242 k-points): 18 s (bands at 111 k-points) and 41 s (bands at 438 k-points) on 16 vCPUs (Intel Xeon).", "r²SCAN single point with band energies, 2 runs (8 atoms, 242 k-points): 29 s (bands at 25 k-points) and 36 s (bands at 28 k-points) on 4 vCPUs (Intel Xeon).", "r²SCAN+SOC single point with band energies, 4 runs (8 atoms, 338 k-points): from 22 s (bands at 21 k-points) to 47 s (bands at 38 k-points) on 16 vCPUs (Intel Xeon), summing to 2.3 min.", "BoltzTraP2, band interpolation and Boltzmann transport (8 atoms, 6 bands, 150 irreducible k-points): 5 s on 4 vCPUs (AMD EPYC).", "BoltzTraP2, band interpolation and search for valleys (8 atoms, 6 bands, 150 irreducible k-points): 10 s on 4 vCPUs (AMD EPYC).", "Together these used 61 vCPU-minutes."]}}